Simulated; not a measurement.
{"formula": "SrSc4Al5", "space_group": "P4/mmm", "property": "relaxed structure and formation energy", "method": {"name": "r²SCAN", "program": "dft", "known_error": "On alloys and other crystals with few anions or none in our tests, it missed measured formation enthalpies by 0.05 eV per atom and volumes by 1.5% on average. Its competing phases and elements may have used any of our builds. Put on one zero, their energies agreed within 0.13 meV per atom in nine of ten, but about one magnetic run in fifty ended in another state."}, "notes": ["The hull is built from a list of measured and predicted phases of these elements, in the same method. Most of those were relaxed by a learned potential and then loosely by DFT, which in a few left the potential's cell as it was.", "In our tests the cohesive energies of 22 transition metals missed by 0.4 eV per atom on average, and a compound carries its elements' errors in proportion.", "The states at the Fermi level are averaged over about 0.1 eV.", "A label such as Sc1 counts that element's sites, in the structure's order.", "The formation energy is relative to fcc Sr (ferromagnetic in r²SCAN, unlike the real metal; the moments lower that metal by about 8 meV per Sr atom), hcp Sc (ferromagnetic in r²SCAN, unlike the real metal; the moments lower that metal by about 40 meV per Sc atom) and fcc Al.", "Our list of phases has no other structure of this formula, so none was compared."], "values": {"formation_energy_eV_per_atom": -0.381, "energy_above_hull_meV_per_atom": 65, "cohesive_energy_eV_per_atom": 3.97, "band_gap_eV": 0.0, "states_at_fermi_level_per_eV_per_atom": 0.42, "unenhanced_sommerfeld_coefficient_mJ_per_K2_per_mol_of_atoms": 0.99, "density_g_per_cm3": 3.17, "volume_Å3_per_atom": 21.06, "magnetic_order": "none", "dimensions_of_bonding": 3, "is_polar": false, "nearest_neighbours_Å": {"Sc–Al": 2.91, "Sr–Al": 3.37}, "neighbours": {"Sr": "8 Al at 3.37 Å and 4 Sr at 3.46 Å", "Sc1": "8 Al (4 at 2.91 and 4 at 2.94 Å) and 5 Sc (1 at 3.27 and 4 at 3.46 Å)", "Sc2": "8 Al at 2.94 Å and 6 Sc (1 at 3.26, 1 at 3.27 and 4 at 3.46 Å)", "Al1": "8 Sc at 2.94 Å and 2 Al at 3.26 Å", "Al2": "4 Sc at 2.91 Å, 1 Al at 3.21 Å and 4 Sr at 3.37 Å", "Al3": "8 Sc at 2.94 Å and 2 Al at 3.21 and 3.26 Å"}, "shortest_distances_of_other_pairs_Å": {"Sr–Sc": 3.89}, "lowest_mixture_of_other_formulas": [{"formula": "ScAl", "space_group": "Pbam", "share_of_atoms": 0.6, "formation_energy_eV_per_atom": -0.479, "structure_is_from": "OQMD"}, {"formula": "ScAl2", "space_group": "Fd-3m", "share_of_atoms": 0.3, "formation_energy_eV_per_atom": -0.53, "structure_is_from": "the Materials Project"}, {"formula": "Sr", "share_of_atoms": 0.1}], "energy_above_that_mixture_meV_per_atom": 65}, "structure": {"cell": {"a": 3.462, "c": 17.575}, "sites": [["Sr", "1a", 0, 0, 0], ["Sc", "2g", 0, 0, 0.2213], ["Sc", "2g", 0, 0, 0.4073], ["Al", "1d", 0.5, 0.5, 0.5], ["Al", "2h", 0.5, 0.5, 0.1319], ["Al", "2h", 0.5, 0.5, 0.3143]], "relaxed_in": "r²SCAN", "before_relaxation": {"source": "a guess, made by putting other elements into a known structure and scaling its cell", "space_group": "P4/mmm", "cell": {"a": 3.478, "c": 17.545}, "sites": [["Sr", "1a", 0, 0, 0], ["Sc", "2g", 0, 0, 0.2101], ["Sc", "2g", 0, 0, 0.4039], ["Al", "1d", 0.5, 0.5, 0.5], ["Al", "2h", 0.5, 0.5, 0.118], ["Al", "2h", 0.5, 0.5, 0.3082]]}}, "notes_on_the_results": {"notes": ["DFT reaches this structure both by itself and after a learned potential has taken the relaxation's first steps. No distortion of lower symmetry was looked for, except any that an order of spins or orbitals brings, so the crystal may be unstable against one.", "No lower state came from starting with parallel or opposed spins."]}, "run_times": {"relaxation_and_ground_state": ["The learned potential PET-MAD, first guess at the structure, which DFT may not use (10 atoms): 17 s on 4 vCPUs (AMD EPYC).", "r²SCAN single point, 12 runs: from 10 s (10 atoms, 144 k-points, light settings) to 19 s (10 atoms, 144 k-points, spin-polarised, light settings) on 4 vCPUs (AMD EPYC), summing to 2.9 min.", "r²SCAN single point (20 atoms, 81 k-points, spin-polarised, light settings): 7 s on 16 vCPUs (AMD EPYC).", "r²SCAN relaxation (10 atoms, 256 k-points, 4 steps): 8 s on 16 vCPUs (AMD EPYC).", "r²SCAN relaxation (10 atoms, 64 k-points, 5 steps): 14 s on 4 vCPUs (AMD EPYC).", "r²SCAN single point with band energies (10 atoms, 256 k-points, bands at 130 k-points): 8 s on 16 vCPUs (AMD EPYC).", "Together these used 20 vCPU-minutes."]}}